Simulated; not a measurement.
{"formula": "Fr2U3S8", "space_group": "C2/m", "property": "refractive index and optical absorption", "method": {"name": "r²SCAN+rVV10 by independent particles, moved to HSE06's gap, without excitons, local fields, phonons or spin–orbit coupling", "program": "dft", "known_error": "We have no test on magnets, and in our tests on 54 other crystals with direct gaps over 1.2 eV, it missed the refractive index measured below the gap by 3% on average."}, "notes": ["Spin–orbit coupling, which is left out, splits a partly filled f shell, and may change the gap and this spectrum markedly.", "The onsets share the error of HSE06's gap. We have no test on such magnets, and in our tests on four magnetic dioxides of actinides HSE06 missed the measured gap by 0.3 eV on average.", "The remaining notes are on the crystal's structure and ground state.", "Nearly all the compounds of Fr from which the hull is built are copies of like elements' compounds, so a missing competing phase is likelier than usual.", "A partly filled 5f shell has several states in r²SCAN, and a calculation can end in one that is up to 0.1 eV per atom above the lowest, with another gap and another ranking of the magnetic orders.", "The ground state's moments on uranium are the spins alone, without the orbital moments that spin–orbit coupling brings. The real moments on uranium, and their order, may be quite different, or they may vanish.", "r²SCAN puts the filled 5f levels of uranium too high and the empty ones too low, so the real gap may be much wider than r²SCAN's.", "The ground state's two gaps alone don't show whether spin–orbit coupling has inverted the bands.", "r²SCAN+rVV10 can choose the wrong magnetic order, or give one to a crystal that really has none."], "caution": "Some of these results are doubtful; see the notes after them.", "structure": {"cell": {"a": 16.786, "b": 8.115, "c": 6.949, "beta": 107.43}, "sites": [["Fr", "4i", 0.2678, 0, 0.8325], ["U", "2a", 0, 0, 0], ["U", "4h", 0, 0.2587, 0.5], ["S", "4i", 0.0869, 0, 0.3932], ["S", "4i", 0.4031, 0, 0.5329], ["S", "8j", 0.0854, 0.2237, 0.883]], "relaxed_in": "r²SCAN+rVV10", "starting_structure": "a guess, made by putting other elements into another crystal's structure, with its cell estimated from like compounds, by learned potentials and a fit to DFT's volumes"}, "values": {"refractive_index_at_long_wavelengths": 2.79, "electronic_permittivity": 7.8, "refractive_index_at_589_nm": 2.48, "refractive_index_at_589_nm_by_polarisation": {"perpendicular to the bc plane": 2.3, "along b": 2.35, "along c": 2.77}, "birefringence_at_long_wavelengths": 1.452, "birefringence_at_589_nm": 0.473, "abbe_number": null, "onset_of_direct_absorption_at_1_per_μm_eV": 0.65, "onset_above_band_gap_eV": 0.0, "onset_of_direct_absorption_at_10_per_μm_eV": 0.65, "direct_absorption_at_589_nm_per_μm": 1.6, "efficiency_of_an_ideal_solar_cell_0.5_μm_thick_by_direct_absorption_percent": 15.4}, "ground_state": {"method": "r²SCAN+rVV10", "program": "dft", "energy_above_hull_meV_per_atom": 31, "magnetic_order": "antiferromagnetic"}, "notes_on_the_results": {"notes": ["Every transition is moved up by 0.40 eV, which makes the least direct gap 0.65 eV, as in HSE06. That is also its band gap.", "The transition across r²SCAN+rVV10's least direct gap is weak: its Kane energy 2|p|²/m is 0.16 eV, as a mean over polarisations. No transition at that point up to 3.0 eV higher has a mean Kane energy of 1 eV. But absorption is strong just above that gap, so the transition across the least direct gap doesn't describe the edge.", "Some polarisation reaches 1 per μm at 0.65 eV, but from 1.34 to 1.53 eV none does, and only at 2.17 eV do they all. The first polarisation lies along b and the last at 52° from a, 90° apart. In between, the strongest absorption falls back to 0.27 per μm, at 1.44 eV.", "Up to 8 eV, the mean ε₂, smoothed by 0.1 eV, has peaks of 4.2 at 4.9 eV and 4.3 at 6.2 eV.", "Light of 589 nm lies above the direct gap, so the index there is the real part of a complex one, which we haven't tested and which can change fast with the wavelength. The mean index rises by 0.3945 from 656 to 486 nm, for an Abbe number of 3.8, which doesn't count, since the crystal absorbs at or near those wavelengths.", "Sunlight (AM1.5G) offers 61.1 mA/cm² above the band gap of 0.65 eV, of which a film 500 nm thick on a mirror, with no reflection at its front, absorbs 45.2. With only the radiative loss of a perfect absorber with that gap, a film's efficiency would be 15.4%. That is as uncertain as the absorption near the edge.", "The shift exceeds the gap that it corrects, so the strength of the absorption near the edge is uncertain. Where that absorption is strong, the index is uncertain too, even at long wavelengths. In a magnet one shift for all transitions is crude, and those within an ion's own shell, which colour many such crystals, are missing. With uranium, spin–orbit coupling could lower the edge by anything from almost nothing to about 1.2 eV, and no value from this spectrum is corrected for that. If p, d or f levels of uranium form a band edge, spin–orbit coupling mixes them, which can brighten a weak or forbidden transition, though not one that parity forbids, and can shrink the spread between polarisations. r²SCAN+rVV10 misplaces the f levels of uranium, so the transitions from or to them are unreliable.", "A weaker band lies below the main absorption, and the onset at 1 per μm may be either's."]}, "run_times": {"this_property": ["HSE06 single point with band energies, 3 runs (26 atoms, 4 k-points, spin-polarised): from 16 min (bands at 1 k-point) to 37 min (bands at 7 k-points) on 32 vCPUs (Intel Xeon), summing to 82 min.", "PBEsol+U single point (26 atoms, 4 k-points, spin-polarised): 9.8 min on 4 vCPUs (Intel Xeon).", "PBEsol+U single point (26 atoms, 4 k-points, spin-polarised): 4.4 min on 16 vCPUs (Intel Xeon).", "PBEsol+U search for the lowest filling of the orbitals (26 atoms, 4 k-points, spin-polarised, light settings): 11 min on 16 vCPUs (Intel Xeon).", "r²SCAN+rVV10 single point with independent-particle optics, 2 runs (26 atoms, 48 k-points, spin-polarised): 15 min (1 k-point for the optics, 107 empty bands) and 2.6 h (226 empty bands, k·p interpolation between the k-points) on 16 vCPUs (Intel Xeon).", "Together these used 94 vCPU-hours."]}}